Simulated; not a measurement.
{"formula": "Mg3Ni5O8", "space_group": "R-3m", "property": "band gap", "method": {"name": "HSE06, without phonons or spin–orbit coupling", "program": "dft", "known_error": "In our tests on 44 magnetic insulators of 3d metals, HSE06 missed the measured gap, mostly an edge of absorption, by 0.7 eV on average, and was usually too wide."}, "notes": ["The least direct gap is taken within one spin.", "Excitations within a partly filled d shell can absorb light far below this gap.", "Coordinates of k are in the reciprocal axes of the conventional cell.", "The remaining notes are on the crystal's structure and ground state.", "r²SCAN+U can choose the wrong magnetic order, or give one to a crystal that really has none."], "values": {"band_gap_eV": 4.64, "gap_type": "between opposite spins", "valence_top_at": "Γ", "conduction_bottom_at": "zone-boundary point k = (0, 0.5, 1)", "least_direct_gap_eV": 4.74, "least_direct_gap_at": "Γ", "sizes_of_the_largest_moments_within_atomic_spheres_μB": {"Ni": 1.71, "O": 0.13}}, "structure": {"cell": {"a": 5.945, "c": 14.472}, "sites": [["Mg", "9d", 0.5, 0, 0.5], ["Ni", "3a", 0, 0, 0], ["Ni", "3b", 0, 0, 0.5], ["Ni", "9e", 0.5, 0, 0], ["O", "6c", 0, 0, 0.2488], ["O", "18h", 0.1662, 0.8338, 0.0838]], "relaxed_in": "r²SCAN+U (U = 2.4 eV on Ni)", "starting_structure": "a calculated one from the Alexandria database"}, "ground_state": {"method": "r²SCAN+U", "program": "dft", "energy_above_hull_meV_per_atom": 9, "band_gap_eV": 3.45, "magnetic_order": "ferrimagnetic"}, "notes_on_the_results": {"notes": ["The valence top is in the majority spin, and the conduction bottom in the other."]}, "run_times": {"this_property": ["HSE06 single point with band energies (16 atoms, 50 k-points, bands at 4 k-points, spin-polarised): 35 s on 16 vCPUs (AMD EPYC)."]}}